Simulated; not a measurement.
{"formula": "Sr3Mn2O7", "space_group": "I4/mmm", "property": "quasiparticle band gap", "method": {"name": "G₀W₀ from r²SCAN, without phonons or spin–orbit coupling, but for the values that name the coupling", "program": "VASP 6.6.1", "known_error": "In our tests on 16 magnetic insulators of 3d metals, G₀W₀ from r²SCAN missed the measured gap, mostly an optical one, by 0.35 eV on average and by 1.1 at worst, and was usually too narrow."}, "notes": ["The d orbitals of Mn are filled as in the ground state, but neither r²SCAN nor G₀W₀ has a U.", "Whether the gap is direct is judged in the zone of the magnetic cell, which is twice as large as the crystal's primitive cell and folds its bands.", "Excitations within a partly filled d shell can absorb light far below this gap.", "VASP gives the quasiparticle levels, in the ground state's magnetic order, and our own scripts extrapolate them in k-points and basis and interpolate them between k-points.", "The remaining notes are on the crystal's structure and ground state.", "r²SCAN+U can choose the wrong magnetic order, or give one to a crystal that really has none."], "caution": "Some of these results are doubtful; see the notes after them.", "values": {"band_gap_eV": 2.58, "gap_type": "direct, or nearly so", "least_direct_gap_eV": 2.58, "numerical_error_eV": 0.22, "band_gap_with_spin_orbit_eV": 2.56, "band_gap_in_r²SCAN_eV": 1.06, "quasiparticle_weight_at_valence_top": 0.69, "quasiparticle_weight_at_conduction_bottom": 0.7}, "structure": {"cell": {"a": 3.796, "c": 20.078}, "sites": [["Sr", "2a", 0, 0, 0], ["Sr", "4e", 0, 0, 0.1835], ["Mn", "4e", 0, 0, 0.4035], ["O", "2b", 0, 0, 0.5], ["O", "4e", 0, 0, 0.3086], ["O", "8g", 0, 0.5, 0.0957]], "relaxed_in": "r²SCAN+U (U = 1.7 eV on Mn)", "starting_structure": "a calculated one from the Materials Project"}, "ground_state": {"method": "r²SCAN+U", "program": "our DFT code", "energy_above_hull_meV_per_atom": 13, "band_gap_eV": 1.06, "magnetic_order": "antiferromagnetic"}, "notes_on_the_results": {"notes": ["Other k-points, in another valley or along a flat band, lie so near an edge in energy that whether the gap is direct is too close to tell.", "By their charge within the atoms' spheres, the states at the top are 50% O p and 33% Mn d, and those at the bottom 89% Mn d. In these runs r²SCAN's own gap is 1.06 eV, and these two states lie 1.10 eV apart in it. The electrons' permittivity ε∞, in the RPA on r²SCAN's orbitals, is 6.3 on the finest mesh, and 8.2 on the one before. The quasiparticles' weights Z are 0.69 at the top and 0.70 at the bottom.", "Convergence: meshes of 8 and 15 k-points, with the screening and the empty bands cut off at 100 eV, put the two edge states 2.63 eV apart. Extrapolating the mesh changes that by +0.05 eV, and extrapolating the basis by −0.09 eV. These steps are numerical, and only their sum is G₀W₀'s gap. The basis's effect was found on a coarse mesh, in the chemical cell with parallel spins, with cutoffs of up to 380 eV, and carried to these states by a fit on their orbitals. The gap's numerical error is about ±0.22 eV, mostly from the basis.", "With spin–orbit coupling and the spins along c, the gap is 2.56 eV. The shifts are those of like states in PBEsol+U, at the edges' k-points and others near them in energy. They are found in a fixed potential, so any reordering of the d orbitals is left out. Self-consistent r²SCAN+U was tried first, but didn't finish, or didn't reach this state or find its like levels."]}, "run_times": {"this_property": ["Our DFT code, r²SCAN+U single point with band energies (24 atoms, 189 k-points, bands at 5 k-points, spin-polarised): 15 s on 16 vCPUs (AMD EPYC)."]}}